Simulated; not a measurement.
{"formula": "Mg2Si", "space_group": "Fm-3m", "property": "the gap and the moments in a hybrid functional", "method": {"name": "a hybrid functional, starting from the crystal as relaxed in r²SCAN", "program": "dft", "settings": {"hybrid": "r2SCANh"}, "run_in": "r²SCANh", "as_run": ["The DFT code calculated the crystal as relaxed in r²SCAN, with no atom moved, in r²SCANh, which has 10% exact exchange at every range, with the rest of exchange and correlation from r²SCAN."], "in_general": "Bands and any moments are made self-consistent in the hybrid from the ground state's magnetic order, with atoms held and without spin–orbit coupling. The less a crystal screens, the more exact exchange it needs. In our tests against 125 nonmagnetic solids' measured gaps, HSE06 was mostly nearer where PBE0 gave under 5 eV, which averaged 0.5 too wide. PBE0 was nearer above. Beyond 6.5 eV both fell short. The DFT code gives the levels and the moments, and our own scripts find the band edges among them."}, "notes": ["The DFT code calculated the crystal as relaxed in r²SCAN, with no atom moved, in r²SCANh, which has 10% exact exchange at every range, with the rest of exchange and correlation from r²SCAN."], "structure": {"cell": {"a": 6.338}, "sites": [["Mg", "8c", 0.25, 0.25, 0.25], ["Si", "4a", 0, 0, 0]], "relaxed_in": "r²SCAN", "starting_structure": "a measured one from the Crystallography Open Database"}, "values": {"band_gap_by_r²SCANh_in_eV": 0.78}, "notes_on_the_results": {"notes": ["Band gap (r²SCANh): 0.78 eV, indirect, from Γ to X. The least direct gap is 2.88 eV, at Γ. r²SCAN's own gap is 0.44 eV, and its least direct gap is 2.48 eV."]}, "run_times": {"this_calculation": ["r²SCANh single point (3 atoms, 6×6×6 k-mesh): 3 s on 16 vCPUs (Intel Xeon).", "r²SCANh single point with band energies (3 atoms, 6×6×6 k-mesh, bands at 1 k-point): 4 s on 16 vCPUs (Intel Xeon).", "Together these used 1.9 vCPU-minutes."]}}